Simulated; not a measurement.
{"material": "amorphous La₀.₇Si₀.₃O₁.₆₅ on 4H-SiC", "family": "amorphous insulators on GaN and silicon carbide", "design": {"channel": "4H-SiC", "host": "La", "guest": "Si", "share": 0.3, "nitrogen": 0}, "what": "one cell of amorphous La₀.₇Si₀.₃O₁.₆₅", "formula": "La26O61Si11", "method": "Quenched from the melt with the learned potential PET-MAD, which also gave the vibrations, and relaxed with its cell in r²SCAN (our DFT code). The gap with vibrations is from one snapshot, so its difference from the gap at rest is noisy. A gap is at Γ. It passes over one filled level for every 20 anions, and up to as many empty ones that are spread over fewer than ten atoms. The optical permittivity is from r²SCAN in VASP.", "check_against_measurements": {"summary": "Barriers for holes were compared with 18 photoemission values from three groups, mostly of simple oxides on GaN. A change of insulator within one group's values was 0.63 eV off, against 1.03 eV for predicting no change, but among the metal oxides alone it was hardly better than predicting no change. Barriers for electrons failed the same check (1.6 eV off, no better than no change), and oxynitrides, the interface's own dipole and the other properties are unchecked.", "properties": {"barrier for holes": {"bar": "missed, with an error in a change of 0.63 eV, where 0.5 was allowed and predicting no change gives 1.03", "least_change_taken_as_resolved": "0.65 eV"}}, "failed": {"barrier for electrons": "an error in a change of 1.63 eV, against a bar of 0.50 and 1.60 for predicting no change"}}, "known_limit": "Against 12 measured cases on GaN and SiC, ten of this method's conduction edges were within about 0.8 eV, as often high as low. MgO's was about 3 eV too low, and that of an oxide of Al and Ti 1.5 eV too high. So a change in the barrier for electrons between insulators was no better than predicting none.", "caveats": ["By our own rule, a cell is partly crystallised if its cations' strongest Bragg peak is over half a perfect crystal's. Glassy ones have 0.15 to 0.4 of it, and some lie between.", "The hybrid's gaps of these glasses can miss those of real films by about 2 eV either way. Silica's is 9.9 eV against a measured 8.9 (Afanas'ev and Stesmans, 2000), and MgO's barriers on GaN are 2.3 eV for holes and 0.1 for electrons, against a measured 1.2 and 2.8 (Supardan and colleagues, 2019)."], "quench_ps": 14.7, "partly_crystallised": false, "density_g_cm3": 5.405, "optical_permittivity_zz": 3.557, "gap_ev": {"r2scan": 4.195, "hse06": 5.232, "dielectric_dependent_pbe0": 6.251, "dielectric_dependent_pbe0_with_vibrations": 5.889}, "cations": {"La": {"anions_around": 7.077, "median_bond_angstrom": 2.522}, "Si": {"anions_around": 4.0, "median_bond_angstrom": 1.63}}, "largest_force_left_ev_angstrom": 0.052, "structure_from_learned_potential": {"lattice_angstrom": [[11.454, 0.0, 0.0], [0.0, 11.454, 0.0], [0.0, 0.0, 11.454]], "sites_fractional": [["O", 0.7731, 0.0956, 0.1811], ["Si", 0.1969, 0.6934, 0.6554], ["O", 0.7775, 0.7908, 0.5288], ["O", 0.7917, 0.3529, 0.3601], ["La", 0.5997, 0.2812, 0.4595], ["Si", 0.03, 0.091, 0.4577], ["O", 0.962, 0.7951, 0.3025], ["La", 0.3985, 0.5507, 0.3758], ["O", 0.392, 0.6076, 0.1579], ["O", 0.1553, 0.9424, 0.1888], ["La", 0.6163, 0.4585, 0.1208], ["O", 0.0447, 0.1397, 0.0892], ["O", 0.9316, 0.5437, 0.3866], ["O", 0.1404, 0.9966, 0.4533], ["O", 0.2399, 0.3121, 0.9659], ["La", 0.1602, 0.7708, 0.2846], ["La", 0.9153, 0.2606, 0.2067], ["La", 0.1609, 0.1308, 0.9112], ["O", 0.5269, 0.2529, 0.0638], ["La", 0.2908, 0.1865, 0.6078], ["O", 0.0999, 0.3299, 0.2569], ["O", 0.9974, 0.4358, 0.0351], ["Si", 0.4536, 0.1893, 0.1639], ["La", 0.1855, 0.1297, 0.2389], ["O", 0.8863, 0.0893, 0.7996], ["O", 0.3255, 0.4635, 0.753], ["O", 0.5528, 0.7506, 0.8099], ["O", 0.3469, 0.1266, 0.8014], ["O", 0.8295, 0.941, 0.9625], ["Si", 0.8677, 0.4213, 0.9744], ["Si", 0.797, 0.4926, 0.3827], ["O", 0.6317, 0.2611, 0.8459], ["La", 0.2207, 0.439, 0.1252], ["O", 0.5547, 0.8932, 0.5792], ["O", 0.3052, 0.9776, 0.6126], ["O", 0.0692, 0.7397, 0.0897], ["O", 0.7397, 0.2829, 0.6114], ["O", 0.541, 0.9677, 0.992], ["O", 0.7585, 0.6257, 0.7382], ["Si", 0.4842, 0.7158, 0.1745], ["La", 0.9352, 0.6124, 0.1598], ["La", 0.6091, 0.6991, 0.6159], ["La", 0.1081, 0.4392, 0.4475], ["O", 0.3121, 0.3917, 0.5221], ["O", 0.1359, 0.8137, 0.5961], ["O", 0.4704, 0.5493, 0.5815], ["Si", 0.4183, 0.944, 0.0545], ["O", 0.528, 0.7119, 0.3104], ["La", 0.9529, 0.9364, 0.1398], ["La", 0.9121, 0.6559, 0.6184], ["O", 0.9863, 0.0947, 0.3243], ["O", 0.8162, 0.7655, 0.1209], ["O", 0.6983, 0.098, 0.4159], ["O", 0.5306, 0.4217, 0.3084], ["O", 0.2991, 0.8399, 0.4306], ["O", 0.2129, 0.606, 0.5482], ["O", 0.1987, 0.5583, 0.2976], ["La", 0.4585, 0.9409, 0.7727], ["La", 0.7287, 0.7501, 0.9287], ["O", 0.4193, 0.8446, 0.1591], ["O", 0.0952, 0.2142, 0.4933], ["O", 0.6431, 0.0118, 0.7775], ["La", 0.9355, 0.2521, 0.6621], ["O", 0.3244, 0.9009, 0.9567], ["O", 0.8008, 0.5466, 0.9938], ["Si", 0.2208, 0.9049, 0.5294], ["O", 0.9365, 0.0631, 0.5555], ["La", 0.6853, 0.4175, 0.7457], ["Si", 0.3924, 0.4417, 0.6297], ["O", 0.3485, 0.2671, 0.2141], ["O", 0.303, 0.7349, 0.7402], ["O", 0.2208, 0.5744, 0.9567], ["O", 0.4381, 0.1436, 0.4786], ["O", 0.3785, 0.0699, 0.1179], ["Si", 0.9123, 0.958, 0.8463], ["O", 0.7497, 0.5558, 0.2602], ["La", 0.4725, 0.9595, 0.4154], ["O", 0.0911, 0.6537, 0.7462], ["La", 0.6997, 0.1147, 0.9489], ["O", 0.8837, 0.3836, 0.8396], ["O", 0.874, 0.8545, 0.7576], ["O", 0.5373, 0.4773, 0.9219], ["O", 0.4827, 0.3345, 0.6586], ["O", 0.6412, 0.9295, 0.2803], ["La", 0.7521, 0.9861, 0.6151], ["La", 0.4348, 0.2962, 0.8748], ["Si", 0.6779, 0.0654, 0.2794], ["La", 0.1564, 0.7718, 0.919], ["O", 0.789, 0.3296, 0.0512], ["La", 0.4165, 0.6263, 0.9003], ["O", 0.046, 0.9461, 0.8957], ["O", 0.5504, 0.1375, 0.2571], ["O", 0.1241, 0.2464, 0.7536], ["O", 0.0016, 0.4498, 0.6261], ["La", 0.7514, 0.7639, 0.3246], ["O", 0.7281, 0.5434, 0.4955], ["La", 0.12, 0.447, 0.8202], ["O", 0.5772, 0.6895, 0.0715]]}, "structure_after_r2scan": {"lattice_angstrom": [[11.758, -0.099, 0.062], [-0.099, 11.277, -0.18], [0.062, -0.18, 11.35]], "sites_fractional": [["O", 0.778, 0.0899, 0.1813], ["Si", 0.1809, 0.7126, 0.687], ["O", 0.7748, 0.7839, 0.5146], ["O", 0.7983, 0.3532, 0.353], ["La", 0.6152, 0.2801, 0.463], ["Si", 0.0413, 0.0894, 0.4457], ["O", 0.9487, 0.8006, 0.2904], ["La", 0.4044, 0.5412, 0.3677], ["O", 0.4027, 0.5886, 0.147], ["O", 0.1438, 0.9175, 0.1529], ["La", 0.6172, 0.4574, 0.1203], ["O", 0.0306, 0.1381, 0.0715], ["O", 0.9323, 0.5463, 0.3942], ["O", 0.1456, 0.9898, 0.4466], ["O", 0.244, 0.2654, 0.0185], ["La", 0.1416, 0.7745, 0.2936], ["La", 0.9179, 0.2621, 0.2019], ["La", 0.1474, 0.1274, 0.8937], ["O", 0.5101, 0.2638, 0.0807], ["La", 0.2988, 0.1922, 0.5958], ["O", 0.0983, 0.3368, 0.2531], ["O", 0.9851, 0.4283, 0.0419], ["Si", 0.4576, 0.1971, 0.1923], ["La", 0.1897, 0.1461, 0.1989], ["O", 0.9219, 0.0858, 0.796], ["O", 0.3378, 0.4553, 0.7556], ["O", 0.5471, 0.7547, 0.8046], ["O", 0.3462, 0.1403, 0.7851], ["O", 0.8232, 0.9453, 0.9501], ["Si", 0.8633, 0.4111, 0.9735], ["Si", 0.8, 0.494, 0.39], ["O", 0.607, 0.251, 0.851], ["La", 0.2001, 0.4673, 0.1222], ["O", 0.5573, 0.8879, 0.5716], ["O", 0.3117, 0.9777, 0.6036], ["O", 0.1041, 0.6662, 0.1181], ["O", 0.7454, 0.2573, 0.6204], ["O", 0.5322, 0.9787, 0.9855], ["O", 0.7541, 0.6255, 0.7428], ["Si", 0.481, 0.7108, 0.1647], ["La", 0.9213, 0.6109, 0.1594], ["La", 0.6126, 0.6943, 0.6117], ["La", 0.1098, 0.4403, 0.45], ["O", 0.3143, 0.3977, 0.5228], ["O", 0.1383, 0.8156, 0.5954], ["O", 0.4471, 0.5797, 0.5802], ["Si", 0.4148, 0.9548, 0.0543], ["O", 0.5148, 0.7226, 0.3034], ["La", 0.945, 0.9484, 0.1309], ["La", 0.9077, 0.6598, 0.6238], ["O", 0.0067, 0.0947, 0.3087], ["O", 0.8212, 0.7673, 0.1046], ["O", 0.7046, 0.0763, 0.4137], ["O", 0.5452, 0.4226, 0.3098], ["O", 0.2979, 0.8301, 0.4237], ["O", 0.19, 0.5911, 0.61], ["O", 0.2107, 0.5619, 0.3185], ["La", 0.4615, 0.9506, 0.7656], ["La", 0.7233, 0.7477, 0.922], ["O", 0.4055, 0.8241, 0.1195], ["O", 0.1033, 0.2149, 0.4901], ["O", 0.6505, 0.0093, 0.7729], ["La", 0.9399, 0.2482, 0.6591], ["O", 0.3121, 0.9509, 0.9601], ["O", 0.7954, 0.5368, 0.9918], ["Si", 0.2255, 0.902, 0.5241], ["O", 0.9408, 0.0615, 0.5362], ["La", 0.6848, 0.4067, 0.7547], ["Si", 0.3985, 0.4538, 0.6259], ["O", 0.355, 0.2593, 0.2616], ["O", 0.2868, 0.7591, 0.7676], ["O", 0.2327, 0.5667, 0.9443], ["O", 0.4581, 0.1409, 0.491], ["O", 0.3974, 0.061, 0.1579], ["Si", 0.9165, 0.9508, 0.8413], ["O", 0.7482, 0.5661, 0.2759], ["La", 0.4708, 0.9553, 0.4142], ["O", 0.0731, 0.6872, 0.7781], ["La", 0.6932, 0.1142, 0.9495], ["O", 0.877, 0.3693, 0.8377], ["O", 0.8734, 0.8539, 0.7427], ["O", 0.5414, 0.4783, 0.9162], ["O", 0.5054, 0.3644, 0.6381], ["O", 0.6208, 0.9339, 0.2539], ["La", 0.7563, 0.9883, 0.6063], ["La", 0.4221, 0.2972, 0.8922], ["Si", 0.6771, 0.0642, 0.2746], ["La", 0.1715, 0.7848, 0.9637], ["O", 0.7832, 0.3184, 0.0491], ["La", 0.4194, 0.6241, 0.893], ["O", 0.0378, 0.9244, 0.9063], ["O", 0.5715, 0.1601, 0.266], ["O", 0.1296, 0.2636, 0.7503], ["O", 0.9927, 0.4534, 0.6262], ["La", 0.7401, 0.7793, 0.3116], ["O", 0.7297, 0.5208, 0.5115], ["La", 0.1272, 0.4692, 0.7875], ["O", 0.5862, 0.6875, 0.0748]]}, "run_times": ["r²SCAN and HSE06 on the channel's crystal in our DFT code (8 atoms): 8 s on 16 vCPUs (Intel Xeon).", "melt, quench and vibrations of the glass with PET-MAD, 6 runs (98 atoms): 1,743 to 2,119 s each on 4 vCPUs (AMD EPYC).", "r²SCAN relaxation of the glass in our DFT code, 6 runs (98 atoms): 202 to 848 s each on 16 vCPUs (AMD EPYC, Intel Xeon).", "levels of the glass in our DFT code, once with HSE06 and twice with dielectric-dependent PBE0, 6 runs (98 atoms): 207 to 514 s each on 16 vCPUs (AMD EPYC).", "melt and quench of the insulator on the channel with PET-MAD, 10 runs (270 atoms): 756 to 2,192 s each on 16 vCPUs (AMD EPYC, Intel Xeon).", "r²SCAN relaxation of the stack in our DFT code, 10 runs (366 atoms): 169 to 411 s each on 16 vCPUs (AMD EPYC, Intel Xeon)."]}